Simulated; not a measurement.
{"formula": "Ti2SnO6", "space_group": "P-31m", "property": "electric field gradients and quadrupole couplings", "method": {"name": "r²SCAN", "program": "dft", "known_error": "In our tests on 74 crystals, 83 quadrupole couplings of various elements lay typically 10% from the measured ones, and within 25% four times in five, though small ones can be far off."}, "notes": ["The gradients are for atoms at rest. Vzz is the tensor's principal value of largest size. A coupling is the size of eQVzz/h, for the isotope's tabulated quadrupole moment Q (Stone, IAEA, INDC(NDS)-0833, 2021).", "Spin–orbit coupling is left out, which can move the gradients at and beside Sn. In our tests it moved some heavy elements' by next to nothing, and Bi's in Bi₂Se₃ by over half.", "The remaining notes are on the crystal's structure and ground state.", "The gap in r²SCAN is typically 20 to 30% too narrow, by our tests."], "values": {"sites": {"Ti": {"Vzz_1e21_V_per_m2": 1.35, "asymmetry": 0.0, "Vzz_axis": "along c", "isotope": "49Ti", "quadrupole_coupling_size_MHz": 8.05, "highest_NQR_line_MHz": 1.73}, "Sn": {"Vzz_1e21_V_per_m2": -0.77, "asymmetry": 0.0}, "O": {"Vzz_1e21_V_per_m2": 6.87, "asymmetry": 0.44, "isotope": "17O", "quadrupole_coupling_size_MHz": 4.25, "highest_NQR_line_MHz": 1.23}}}, "structure": {"cell": {"a": 5.012, "c": 4.449}, "sites": [["Ti", "2c", "1/3", "2/3", 0], ["Sn", "1b", 0, 0, 0.5], ["O", "6k", 0.3435, 0, 0.2356]], "relaxed_in": "r²SCAN", "starting_structure": "a calculated one from the Alexandria database"}, "ground_state": {"method": "r²SCAN", "program": "dft", "energy_above_hull_meV_per_atom": 45, "magnetic_order": "none"}, "run_times": {"this_property": ["r²SCAN single point with electric field gradients (9 atoms, 576 k-points): 9 s on 4 vCPUs (AMD EPYC)."]}}